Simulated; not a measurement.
{"material": "amorphous SiO₂/largely crystalline HfO₂ with an oxide layer of 75% Mg and 25% Ba", "family": "dipole layers between amorphous silica and largely crystalline hafnia", "design": {"dopant": "Mg", "codopant": "Ba", "share": 25}, "added_cations_1e14_per_cm2": {"Ba": 1.81, "Mg": 5.44}, "method": "Learned potentials made this structure. NEP89 quenched the two films, and PET-MAD relaxed them, and then, with every mass set to 25 u, melted the middle of the stack at 5000 K, held it at 3200 K for 4.5 ps, cooled it to 1400 K in 9 ps and then to 100 K, and relaxed it. r²SCAN at 500 eV (PAW, Γ point, dipole correction) then relaxed it for up to 12 steps, towards 0.12 eV/Å. Atoms tagged 0 stayed where the potentials put them, and those tagged 2 moved as one body. The undoped stacks' and crystalline oxides' values were calculated beforehand in the DFT code, with the same PAW files. A threshold shift is the vacuum step of a blank, which is the same stack with a layer of HfO₂, less this stack's.", "check_against_measurements": "This method missed its check: for six elements, differences between mean shifts were 0.32 V off, where 0.25 was allowed and predicting no change gives 0.44. That supports a large change's direction, and not its size. The other quantities are unchecked. No measured shift was compared for Ba.", "limits": "There is no silicon channel, gate metal or fixed charge, and the layer was put at the interface by hand. The potentials have no explicit long-range electrostatics. PET-MAD's energies favour large dipoles more than r²SCAN's do, so it probably exaggerates differences between layers. The slab's free faces can set its gap. The melt's height is fixed by an assumed volume for each oxide, which the added thickness mostly repeats.", "note": "This is one small glass. Its step scatters from glass to glass by 0.6 to 1.2 V, depending on the layer, so only the mean of many is a prediction. A state's shares are as the DFT code divides it among the atoms, and another division would give other shares.", "zero_of_the_shifts": "The blank only adds HfO₂ to HfO₂, which should shift nothing, yet its vacuum step lies 0.26 ± 0.05 V from that of the stack with no layer, for an unknown cause. So the zero of these shifts is unsure by about that much, and those from the blank were mostly more negative than the measured ones.", "threshold_shift_of_all_cells_V": {"mean": -0.705, "standard_error": 0.079, "cells": 128, "mean_from_the_stack_with_no_layer": -0.441}, "r2SCAN": {"vacuum_step_hafnia_less_silica_eV": -0.694, "slab_gap_eV": 4.519, "highest_filled_state_shares": {"O": 0.95, "Si": 0.0, "Hf": 0.04, "Mg": 0.0, "Ba": 0.0}, "lowest_empty_state_shares": {"O": 0.63, "Si": 0.1, "Hf": 0.09, "Mg": 0.14, "Ba": 0.03}, "threshold_shift_V": -0.536, "largest_force_left_eV_per_angstrom": 0.125, "dopants": {"Ba": {"effective_coordination_number": 5.96, "oxygen_bond_angstrom": 2.762, "share_of_its_oxygens_on_Si": 0.58, "share_of_its_oxygens_on_Hf": 0.42}, "Mg": {"effective_coordination_number": 3.96, "oxygen_bond_angstrom": 2.025, "share_of_its_oxygens_on_Si": 0.45, "share_of_its_oxygens_on_Hf": 0.55}}, "Si_O_Si_bridges": 43, "oxygens_on_one_Si": 10, "O_O_bonds": 0}, "structure_from_the_learned_potentials": {"cell_angstrom": [10.5, 10.5, 29.0], "elements": "O Si O O Si Si O O O O O Si O Si O Si O O Si O O O O Si Si O Si O Si O Si O O O Si Si O O Si O O O Si O Si O Si Si Si O O O Si Si O O O Si O O O O O O O Si O O O O O O O O O Hf Hf O O O O O O O O Hf O O O O O O O Hf O O O O O O Hf Hf O O O O Hf O Hf Hf O O O Hf Hf O O O O Hf O O O Hf O Hf O O O Hf Hf Hf O Hf O Hf O Hf Hf Hf Hf O O Hf Mg Mg O O O Ba O O Ba Mg O Mg Mg O Mg O", "tags": "1000001100100110001011011011110010101011100100010011000011100010000010102122111222221221122212122111122111111221111212211121222222222211112211111111111111111111", "positions_angstrom": [[8.514, 9.177, 9.884], [5.124, 1.172, 6.487], [5.323, 3.706, 8.825], [8.865, 1.651, 6.19], [7.66, 2.62, 6.709], [10.136, 1.412, 7.16], [7.358, 2.122, 12.939], [2.311, 5.448, 12.74], [8.237, 4.099, 6.457], [4.528, 6.225, 8.831], [0.868, 8.467, 13.074], [8.641, 9.618, 8.317], [7.549, 8.554, 5.466], [2.314, 1.697, 11.458], [2.972, 2.946, 12.267], [0.167, 6.698, 8.851], [8.772, 8.165, 7.615], [3.753, 8.69, 9.292], [2.902, 10.002, 9.68], [9.89, 0.076, 8.039], [8.966, 2.018, 10.724], [7.492, 4.127, 11.169], [0.75, 8.021, 8.055], [9.824, 8.379, 13.638], [1.995, 9.464, 12.368], [2.434, 0.303, 8.351], [8.896, 7.924, 10.846], [8.194, 6.424, 11.152], [3.362, 4.566, 11.854], [3.225, 4.447, 10.207], [5.025, 7.752, 8.876], [9.002, 6.321, 5.647], [6.266, 1.852, 10.544], [10.246, 2.674, 8.189], [8.984, 9.99, 16.158], [6.013, 2.256, 9.022], [1.699, 0.604, 12.577], [3.163, 4.462, 7.428], [10.172, 2.781, 9.851], [4.886, 4.965, 12.178], [8.928, 8.616, 12.309], [3.552, 1.296, 6.107], [1.809, 5.321, 7.126], [3.387, 0.811, 10.599], [9.44, 5.14, 6.675], [1.423, 5.681, 8.679], [2.34, 0.419, 6.741], [8.946, 4.92, 11.351], [8.935, 7.883, 6.007], [7.305, 10.165, 7.593], [1.851, 9.318, 10.753], [7.771, 8.974, 16.444], [4.047, 4.688, 8.82], [1.264, 8.144, 6.506], [5.156, 1.198, 8.125], [0.493, 4.634, 6.405], [6.076, 7.667, 10.08], [7.495, 2.476, 11.412], [1.04, 2.208, 10.555], [9.471, 5.82, 8.153], [0.996, 1.225, 6.336], [10.416, 8.448, 5.602], [9.71, 4.596, 12.683], [2.024, 6.709, 6.259], [6.22, 2.295, 5.997], [6.49, 9.203, 6.544], [7.465, 2.416, 8.313], [5.609, 8.139, 7.4], [10.297, 7.267, 10.311], [2.268, 9.375, 6.219], [9.913, 4.35, 10.16], [5.518, 10.246, 5.81], [4.486, 5.084, 23.484], [2.735, 6.867, 17.74], [6.97, 10.333, 21.717], [8.445, 3.333, 23.104], [9.755, 6.664, 19.383], [5.529, 8.579, 19.888], [3.908, 1.109, 15.395], [1.721, 3.33, 21.718], [4.488, 8.582, 23.481], [6.968, 3.334, 21.721], [9.693, 3.342, 21.516], [4.489, 1.583, 23.481], [8.69, 4.764, 18.989], [5.856, 5.084, 22.011], [4.446, 10.335, 21.524], [0.753, 3.532, 17.756], [10.185, 9.795, 17.328], [1.721, 6.83, 21.72], [2.046, 1.578, 23.531], [9.74, 1.585, 23.47], [6.096, 3.401, 17.932], [0.607, 5.08, 22.003], [0.196, 8.575, 19.653], [7.3, 8.584, 23.532], [2.045, 5.078, 23.533], [0.478, 1.512, 19.928], [1.406, 5.704, 15.382], [5.656, 1.55, 19.929], [9.766, 10.47, 19.299], [0.61, 8.579, 22.001], [4.442, 6.835, 21.526], [5.701, 5.185, 19.906], [7.883, 10.111, 19.065], [0.058, 6.605, 17.51], [10.114, 3.336, 19.412], [3.279, 3.689, 16.411], [9.57, 5.75, 15.9], [0.611, 1.579, 22.0], [7.301, 1.582, 23.531], [3.32, 4.872, 19.004], [2.207, 8.521, 15.725], [6.701, 8.688, 18.159], [4.624, 3.344, 19.372], [2.046, 8.581, 23.532], [3.376, 1.901, 18.768], [6.97, 6.833, 21.722], [1.723, 10.33, 21.715], [1.68, 8.591, 17.643], [9.89, 3.924, 15.278], [5.536, 6.912, 17.834], [9.739, 5.085, 23.477], [2.08, 5.014, 17.242], [9.741, 8.581, 23.472], [8.446, 6.831, 23.105], [4.441, 3.338, 21.526], [9.693, 6.834, 21.516], [7.299, 5.083, 23.534], [3.191, 3.329, 23.11], [8.447, 10.331, 23.102], [5.858, 1.582, 22.01], [9.696, 10.334, 21.516], [3.193, 10.329, 23.107], [3.04, 8.639, 19.37], [6.92, 5.323, 18.173], [8.948, 1.952, 18.465], [4.139, 6.862, 19.318], [3.193, 6.829, 23.11], [5.859, 8.583, 22.009], [4.118, 10.439, 19.266], [7.682, 5.457, 16.335], [0.526, 5.152, 19.942], [2.6, 1.756, 16.731], [0.783, 4.718, 13.794], [3.423, 9.818, 14.992], [9.624, 9.603, 14.66], [5.484, 10.338, 17.841], [2.582, 10.369, 17.684], [9.796, 1.651, 13.629], [0.951, 1.566, 15.756], [3.269, 8.98, 13.207], [5.484, 3.011, 14.78], [2.192, 7.19, 14.233], [9.628, 6.963, 14.325], [9.901, 2.4, 16.612], [6.974, 1.389, 18.411], [8.56, 1.035, 15.976], [6.154, 5.963, 11.039], [7.933, 7.173, 18.838]]}, "structure_after_r2SCAN": {"cell_angstrom": [10.5, 10.5, 29.0], "elements": "O Si O O Si Si O O O O O Si O Si O Si O O Si O O O O Si Si O Si O Si O Si O O O Si Si O O Si O O O Si O Si O Si Si Si O O O Si Si O O O Si O O O O O O O Si O O O O O O O O O Hf Hf O O O O O O O O Hf O O O O O O O Hf O O O O O O Hf Hf O O O O Hf O Hf Hf O O O Hf Hf O O O O Hf O O O Hf O Hf O O O Hf Hf Hf O Hf O Hf O Hf Hf Hf Hf O O Hf Mg Mg O O O Ba O O Ba Mg O Mg Mg O Mg O", "tags": "1000001100100110001011011011110010101011100100010011000011100010000010102122111222221221122212122111122111111221111212211121222222222211112211111111111111111111", "positions_angstrom": [[8.525, 9.189, 9.884], [5.124, 1.172, 6.487], [5.323, 3.706, 8.825], [8.865, 1.651, 6.19], [7.66, 2.62, 6.709], [10.136, 1.412, 7.16], [7.474, 2.201, 12.92], [2.315, 5.503, 12.624], [8.237, 4.099, 6.457], [4.528, 6.225, 8.831], [0.986, 8.508, 12.991], [8.641, 9.618, 8.317], [7.549, 8.554, 5.466], [2.378, 1.742, 11.414], [3.03, 2.971, 12.222], [0.167, 6.698, 8.851], [8.772, 8.165, 7.615], [3.753, 8.69, 9.292], [2.931, 10.021, 9.661], [9.89, 0.076, 8.039], [8.992, 2.044, 10.682], [7.506, 4.156, 11.11], [0.75, 8.021, 8.055], [9.964, 8.492, 13.609], [2.057, 9.518, 12.272], [2.434, 0.303, 8.351], [8.927, 7.951, 10.856], [8.192, 6.464, 11.118], [3.375, 4.59, 11.83], [3.223, 4.443, 10.185], [5.025, 7.752, 8.876], [9.002, 6.321, 5.647], [6.29, 1.864, 10.545], [10.246, 2.674, 8.189], [9.274, 10.287, 16.002], [6.013, 2.256, 9.022], [1.789, 0.65, 12.547], [3.163, 4.462, 7.428], [10.202, 2.807, 9.842], [4.908, 4.984, 12.151], [9.004, 8.639, 12.311], [3.552, 1.296, 6.107], [1.809, 5.321, 7.126], [3.439, 0.835, 10.556], [9.44, 5.14, 6.675], [1.423, 5.681, 8.679], [2.34, 0.419, 6.741], [8.947, 4.966, 11.307], [8.935, 7.883, 6.007], [7.305, 10.165, 7.593], [1.816, 9.39, 10.675], [8.107, 9.233, 16.314], [4.047, 4.688, 8.82], [1.264, 8.144, 6.506], [5.156, 1.198, 8.125], [0.493, 4.634, 6.405], [6.079, 7.687, 10.069], [7.531, 2.506, 11.384], [1.074, 2.237, 10.538], [9.471, 5.82, 8.153], [0.996, 1.225, 6.336], [10.416, 8.448, 5.602], [9.704, 4.687, 12.647], [2.024, 6.709, 6.259], [6.22, 2.295, 5.997], [6.49, 9.203, 6.544], [7.465, 2.416, 8.313], [5.609, 8.139, 7.4], [10.314, 7.275, 10.307], [2.268, 9.375, 6.219], [9.934, 4.376, 10.139], [5.518, 10.246, 5.81], [4.759, 5.534, 23.257], [3.071, 7.251, 17.499], [7.244, 10.783, 21.489], [8.719, 3.784, 22.876], [10.04, 7.177, 19.153], [5.795, 9.014, 19.677], [4.12, 1.476, 15.214], [1.994, 3.78, 21.49], [4.761, 9.032, 23.254], [7.241, 3.785, 21.494], [9.966, 3.792, 21.289], [4.762, 2.033, 23.254], [9.187, 5.261, 18.174], [6.129, 5.534, 21.784], [4.719, 10.786, 21.297], [1.144, 3.84, 17.575], [10.474, 10.213, 17.162], [1.994, 7.28, 21.493], [2.319, 2.028, 23.304], [10.014, 2.036, 23.242], [6.409, 3.806, 17.705], [0.88, 5.531, 21.776], [0.479, 9.035, 19.487], [7.573, 9.035, 23.305], [2.318, 5.528, 23.306], [0.758, 1.973, 19.696], [1.671, 5.985, 15.32], [5.963, 1.989, 19.707], [10.044, 10.909, 19.108], [0.883, 9.03, 21.773], [4.715, 7.286, 21.298], [6.026, 5.592, 19.672], [8.176, 10.512, 18.847], [0.361, 7.289, 17.328], [10.416, 3.766, 19.159], [3.686, 4.054, 16.328], [9.688, 5.998, 16.051], [0.884, 2.03, 21.772], [7.574, 2.033, 23.304], [3.598, 5.3, 18.905], [2.405, 8.956, 15.555], [6.965, 9.09, 17.976], [4.922, 3.75, 19.148], [2.319, 9.032, 23.304], [3.67, 2.305, 18.6], [7.243, 7.283, 21.494], [1.996, 10.781, 21.487], [1.939, 8.944, 17.475], [10.026, 4.263, 15.264], [5.807, 7.331, 17.616], [10.012, 5.536, 23.25], [2.452, 5.355, 17.091], [10.014, 9.032, 23.245], [8.72, 7.282, 22.877], [4.714, 3.789, 21.299], [9.966, 7.285, 21.288], [7.572, 5.533, 23.307], [3.464, 3.78, 22.883], [8.72, 10.782, 22.874], [6.131, 2.033, 21.782], [9.97, 10.784, 21.288], [3.466, 10.78, 22.88], [3.31, 9.023, 19.178], [7.165, 5.75, 17.909], [9.204, 2.388, 18.282], [4.418, 7.278, 19.114], [3.466, 7.28, 22.883], [6.132, 9.034, 21.782], [4.379, 10.837, 19.056], [7.729, 5.918, 16.022], [0.716, 5.601, 19.703], [2.853, 2.124, 16.571], [0.736, 5.15, 13.757], [3.476, 10.276, 14.66], [9.87, 9.824, 14.512], [5.763, 10.734, 17.632], [2.799, 10.791, 17.56], [9.998, 1.947, 13.508], [1.221, 1.917, 15.558], [3.396, 9.095, 13.033], [5.814, 3.371, 14.73], [2.414, 7.489, 14.244], [9.847, 7.093, 14.344], [10.167, 2.687, 16.454], [7.251, 1.778, 18.188], [8.818, 1.322, 15.811], [6.163, 5.991, 11.03], [8.158, 7.523, 18.721]]}, "run_times": ["melt and quench of 2 cells with the learned potential PET-MAD, 64 runs (160 atoms): 1,922 to 4,741 s each on 4 vCPUs (AMD EPYC, Intel Xeon).", "r²SCAN relaxation, 128 runs (160 atoms): 96 to 1,049 s each on 16 vCPUs (AMD EPYC, Intel Xeon).", "HSE06 single point, 4 runs (160 atoms): 416 to 700 s each on 16 vCPUs (AMD EPYC, Intel Xeon)."]}